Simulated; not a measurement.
{"series": "Guests in place of Cu at 1.0 and 3.5 Å in θ-CuAl₂(001)", "what_changes": "the guest", "about": "These values are gathered from the members' own records, and the series may have further members that aren't given here. A pair of members is compared in the methods that have both. The methods disagree on it if two put it in opposite orders, each by more than any stated margin, and it's otherwise too close to tell if one is within that margin. Signs are counted likewise. A percentage is null where the mean size is within the margin. Agreement between methods doesn't show that they're right.", "quantities": [{"quantity": "the formation energy at the inner site, in eV", "methods_and_checks": ["Plane-wave PAW DFT in VASP 6.6.1, with its usual datasets at 450 eV. rev-vdW-DF2 made the structures, from the proposals of the learned potential PET-MAD. RPBE, BEEF-vdW and r²SCAN+rVV10 are single points on those, with all lengths scaled to each one's own lattice. The face is an ideal one, in a small cell with no other defect, and energies are electronic unless they say otherwise. The outer site is that element's outermost, and the inner one the deepest that was calculated on the same sublattice, each with its depth under the face's outermost atoms. B, C, N, O, P, S, the halogens, Ga, As, In and Sb are counted from their hydrides less H2, H from H2, Mn from its free atom, and the rest from their solids. Our check against measurements, mostly quoted ones, had only lone atoms in pure metals, with no halogen and only two on a lattice site. It added the interstitials' zero-point energies. For the deepest H's energy against the enthalpy of solution in the bulk, in 14 cases (H), rev-vdW-DF2 was off by a mean 0.11 eV (24% of their mean size), and by 21% in the changes between them, which met our mark. The first figure is 42% in RPBE, 52% in BEEF-vdW and 23% in r²SCAN+rVV10. For the face's state against the deepest, beside the enthalpy of segregation, in 15 cases (C, S, Si and H), rev-vdW-DF2 was off by a mean 0.29 eV (23% of their mean size), and by 56% in the changes between them, which missed our mark. The first figure is 25% in RPBE, 25% in BEEF-vdW and 30% in r²SCAN+rVV10. Those on a lattice site were off by 0.70 eV (50%) and 0.75 eV (79%), against measurements that we had marked beforehand as weak."], "members": [{"member": "H", "note": "At 1.0 Å the guest lies 2.0 Å off the site, at the side of the vacancy, whose own cost these energies include. At 3.5 Å the guest lies 1.1 Å off the site, at the side of the vacancy, whose own cost these energies include.", "rev-vdW-DF2": 1.46, "RPBE": 1.56, "BEEF-vdW": 1.58, "r²SCAN+rVV10": 1.55}, {"member": "B"}, {"member": "C", "note": "At 1.0 Å the guest lies 1.3 Å off the site, beside or over the vacancy, rather than in it. At 3.5 Å the guest lies 2.1 Å off the site, beside or over the vacancy, rather than in it.", "rev-vdW-DF2": 3.43, "RPBE": 3.82, "BEEF-vdW": 3.54, "r²SCAN+rVV10": 3.79}, {"member": "N", "note": "At 1.0 Å the guest lies 1.3 Å off the site, beside or over the vacancy, rather than in it. At 3.5 Å the guest lies 2.3 Å off the site, beside or over the vacancy, rather than in it. The state at 1.0 Å isn't the lowest that was found. A structure with one of the film's atoms moved by over 1.5 Å lies 0.06 eV lower, in rev-vdW-DF2 on the structures' mesh, and such structures weren't sought for themselves. The state at 3.5 Å isn't the lowest that was found. A structure with the guest over 2.4 Å from the site lies 0.45 eV lower, in rev-vdW-DF2 on the structures' mesh, and such structures weren't sought for themselves.", "RPBE": 1.6}, {"member": "O", "note": "At 1.0 Å the guest lies 1.7 Å off the site, beside or over the vacancy, rather than in it. At 3.5 Å the guest lies 1.6 Å off the site, beside or over the vacancy, rather than in it. The state at 3.5 Å isn't the lowest that was found. A structure with the guest over 2.4 Å from the site lies 0.74 eV lower, in rev-vdW-DF2 on the structures' mesh, and such structures weren't sought for themselves."}, {"member": "F", "note": "At 1.0 Å the guest lies 2.2 Å off the site, beside or over the vacancy, rather than in it. At 3.5 Å the guest lies 1.5 Å off the site, beside or over the vacancy, rather than in it."}, {"member": "Mg", "rev-vdW-DF2": 1.63, "RPBE": 1.63, "BEEF-vdW": 1.62, "r²SCAN+rVV10": 1.92}, {"member": "Al", "note": "The state at 1.0 Å may be a magnet, as its test with spin gave no usable energy.", "r²SCAN+rVV10": 1.0}, {"member": "Si", "note": "The state at 3.5 Å may be a magnet, as its test with spin gave no usable energy."}, {"member": "P", "note": "At 1.0 Å the guest lies 2.1 Å off the site, beside or over the vacancy, rather than in it."}, {"member": "S", "note": "At 1.0 Å the guest lies 2.0 Å off the site, beside or over the vacancy, rather than in it. At 3.5 Å the guest lies 1.5 Å off the site, beside or over the vacancy, rather than in it. The state at 3.5 Å has one of the film's atoms 1.4 Å off its site, so its energy includes that rearrangement.", "rev-vdW-DF2": 1.12, "RPBE": 1.75, "BEEF-vdW": 1.44, "r²SCAN+rVV10": 1.72}, {"member": "Sc", "note": "At 1.0 Å the guest lies 0.9 Å off the site, beside or over the vacancy, rather than in it. At 3.5 Å the guest lies 1.0 Å off the site, beside or over the vacancy, rather than in it. The state at 1.0 Å has a whole plane of the film shifted sideways by 0.3 Å, so its energy may depend on the slab's size. The state at 3.5 Å isn't the lowest that was found. A structure with whole planes of the film slid sideways lies 0.43 eV lower, in rev-vdW-DF2 on the structures' mesh, and such structures weren't sought for themselves.", "rev-vdW-DF2": 1.3, "BEEF-vdW": 1.14, "r²SCAN+rVV10": 1.57}, {"member": "Ti", "rev-vdW-DF2": 1.2, "RPBE": 1.2, "BEEF-vdW": 1.2, "r²SCAN+rVV10": 1.53}, {"member": "Ni", "RPBE": -1.0, "r²SCAN+rVV10": -1.02}, {"member": "Zn"}, {"member": "Ga"}, {"member": "Ge", "note": "At 1.0 Å the guest lies 2.0 Å off the site, beside or over the vacancy, rather than in it.", "rev-vdW-DF2": 1.21, "RPBE": 1.23, "BEEF-vdW": 1.26, "r²SCAN+rVV10": 1.44}, {"member": "As", "note": "At 1.0 Å the guest lies 2.3 Å off the site, beside or over the vacancy, rather than in it."}, {"member": "Nb", "note": "The state at 3.5 Å has a whole plane of the film shifted sideways by 0.3 Å, so its energy may depend on the slab's size.", "rev-vdW-DF2": 1.64, "RPBE": 1.44, "BEEF-vdW": 1.36, "r²SCAN+rVV10": 1.76}, {"member": "Mo", "rev-vdW-DF2": 1.43, "BEEF-vdW": 1.21, "r²SCAN+rVV10": 1.62}, {"member": "Ru"}, {"member": "Rh", "rev-vdW-DF2": -1.72, "RPBE": -1.76, "BEEF-vdW": -1.73, "r²SCAN+rVV10": -1.77}, {"member": "Pd", "rev-vdW-DF2": -1.23, "RPBE": -1.21, "BEEF-vdW": -1.12}, {"member": "Ag", "RPBE": 0.8}, {"member": "In", "note": "At 1.0 Å the guest lies 2.1 Å off the site, beside or over the vacancy, rather than in it.", "BEEF-vdW": 0.0}, {"member": "Sn", "rev-vdW-DF2": 1.98, "RPBE": 2.03, "BEEF-vdW": 2.08, "r²SCAN+rVV10": 2.41}, {"member": "Sb"}, {"member": "Hf", "note": "The state at 1.0 Å has a whole plane of the film shifted sideways by 0.3 Å, so its energy may depend on the slab's size. The state at 3.5 Å has one of the film's atoms 1.4 Å off its site, so its energy includes that rearrangement. The state at 3.5 Å isn't the lowest that was found. A structure with one of the film's atoms moved by over 1.5 Å lies 0.44 eV lower, in rev-vdW-DF2 on the structures' mesh, and such structures weren't sought for themselves.", "rev-vdW-DF2": 1.64, "RPBE": 1.45, "BEEF-vdW": 1.35, "r²SCAN+rVV10": 1.79}, {"member": "Ta", "note": "The state at 3.5 Å has a whole plane of the film shifted sideways by 0.4 Å, so its energy may depend on the slab's size.", "rev-vdW-DF2": 1.97, "RPBE": 1.79, "BEEF-vdW": 1.72, "r²SCAN+rVV10": 2.13}, {"member": "W", "rev-vdW-DF2": 1.96, "RPBE": 1.8, "BEEF-vdW": 1.79, "r²SCAN+rVV10": 2.2}, {"member": "Ir", "rev-vdW-DF2": -1.71, "RPBE": -1.78, "BEEF-vdW": -1.73, "r²SCAN+rVV10": -1.82}, {"member": "Pt", "rev-vdW-DF2": -1.82, "RPBE": -1.86, "BEEF-vdW": -1.74, "r²SCAN+rVV10": -1.9}]}, {"quantity": "the energy at the outer site over that at the inner, in eV", "methods_and_checks": ["Plane-wave PAW DFT in VASP 6.6.1, with its usual datasets at 450 eV. rev-vdW-DF2 made the structures, from the proposals of the learned potential PET-MAD. RPBE, BEEF-vdW and r²SCAN+rVV10 are single points on those, with all lengths scaled to each one's own lattice. The face is an ideal one, in a small cell with no other defect, and energies are electronic unless they say otherwise. The outer site is that element's outermost, and the inner one the deepest that was calculated on the same sublattice, each with its depth under the face's outermost atoms. B, C, N, O, P, S, the halogens, Ga, As, In and Sb are counted from their hydrides less H2, H from H2, Mn from its free atom, and the rest from their solids. Our check against measurements, mostly quoted ones, had only lone atoms in pure metals, with no halogen and only two on a lattice site. It added the interstitials' zero-point energies. For the deepest H's energy against the enthalpy of solution in the bulk, in 14 cases (H), rev-vdW-DF2 was off by a mean 0.11 eV (24% of their mean size), and by 21% in the changes between them, which met our mark. The first figure is 42% in RPBE, 52% in BEEF-vdW and 23% in r²SCAN+rVV10. For the face's state against the deepest, beside the enthalpy of segregation, in 15 cases (C, S, Si and H), rev-vdW-DF2 was off by a mean 0.29 eV (23% of their mean size), and by 56% in the changes between them, which missed our mark. The first figure is 25% in RPBE, 25% in BEEF-vdW and 30% in r²SCAN+rVV10. Those on a lattice site were off by 0.70 eV (50%) and 0.75 eV (79%), against measurements that we had marked beforehand as weak."], "members": [{"member": "H", "note": "At 1.0 Å the guest lies 2.0 Å off the site, at the side of the vacancy, whose own cost these energies include. At 3.5 Å the guest lies 1.1 Å off the site, at the side of the vacancy, whose own cost these energies include.", "rev-vdW-DF2": -0.43, "RPBE": -0.42, "BEEF-vdW": -0.5, "r²SCAN+rVV10": -0.42}, {"member": "B", "rev-vdW-DF2": -0.39, "RPBE": -0.4, "BEEF-vdW": -0.44, "r²SCAN+rVV10": -0.43}, {"member": "C", "note": "At 1.0 Å the guest lies 1.3 Å off the site, beside or over the vacancy, rather than in it. At 3.5 Å the guest lies 2.1 Å off the site, beside or over the vacancy, rather than in it.", "RPBE": -1.02, "r²SCAN+rVV10": -1.17}, {"member": "N", "note": "At 1.0 Å the guest lies 1.3 Å off the site, beside or over the vacancy, rather than in it. At 3.5 Å the guest lies 2.3 Å off the site, beside or over the vacancy, rather than in it. The state at 1.0 Å isn't the lowest that was found. A structure with one of the film's atoms moved by over 1.5 Å lies 0.06 eV lower, in rev-vdW-DF2 on the structures' mesh, and such structures weren't sought for themselves. The state at 3.5 Å isn't the lowest that was found. A structure with the guest over 2.4 Å from the site lies 0.45 eV lower, in rev-vdW-DF2 on the structures' mesh, and such structures weren't sought for themselves.", "BEEF-vdW": -1.05}, {"member": "O", "note": "At 1.0 Å the guest lies 1.7 Å off the site, beside or over the vacancy, rather than in it. At 3.5 Å the guest lies 1.6 Å off the site, beside or over the vacancy, rather than in it. The state at 3.5 Å isn't the lowest that was found. A structure with the guest over 2.4 Å from the site lies 0.74 eV lower, in rev-vdW-DF2 on the structures' mesh, and such structures weren't sought for themselves.", "rev-vdW-DF2": -1.24, "RPBE": -1.32, "BEEF-vdW": -1.39, "r²SCAN+rVV10": -1.4}, {"member": "F", "note": "At 1.0 Å the guest lies 2.2 Å off the site, beside or over the vacancy, rather than in it. At 3.5 Å the guest lies 1.5 Å off the site, beside or over the vacancy, rather than in it.", "rev-vdW-DF2": -1.4, "RPBE": -1.52, "BEEF-vdW": -1.53, "r²SCAN+rVV10": -1.57}, {"member": "Mg", "RPBE": -0.57, "BEEF-vdW": -0.59}, {"member": "Al", "note": "The state at 1.0 Å may be a magnet, as its test with spin gave no usable energy.", "rev-vdW-DF2": -0.18, "RPBE": -0.17, "BEEF-vdW": -0.16, "r²SCAN+rVV10": -0.2}, {"member": "Si", "note": "The state at 3.5 Å may be a magnet, as its test with spin gave no usable energy.", "RPBE": -0.26, "BEEF-vdW": -0.25}, {"member": "P", "note": "At 1.0 Å the guest lies 2.1 Å off the site, beside or over the vacancy, rather than in it.", "rev-vdW-DF2": -1.34, "RPBE": -1.45, "BEEF-vdW": -1.46, "r²SCAN+rVV10": -1.62}, {"member": "S", "note": "At 1.0 Å the guest lies 2.0 Å off the site, beside or over the vacancy, rather than in it. At 3.5 Å the guest lies 1.5 Å off the site, beside or over the vacancy, rather than in it. The state at 3.5 Å has one of the film's atoms 1.4 Å off its site, so its energy includes that rearrangement.", "rev-vdW-DF2": -2.22, "RPBE": -2.39, "BEEF-vdW": -2.43, "r²SCAN+rVV10": -2.73}, {"member": "Sc", "note": "At 1.0 Å the guest lies 0.9 Å off the site, beside or over the vacancy, rather than in it. At 3.5 Å the guest lies 1.0 Å off the site, beside or over the vacancy, rather than in it. The state at 1.0 Å has a whole plane of the film shifted sideways by 0.3 Å, so its energy may depend on the slab's size. The state at 3.5 Å isn't the lowest that was found. A structure with whole planes of the film slid sideways lies 0.43 eV lower, in rev-vdW-DF2 on the structures' mesh, and such structures weren't sought for themselves.", "rev-vdW-DF2": -1.05, "BEEF-vdW": -0.99}, {"member": "Ti", "RPBE": -0.59, "r²SCAN+rVV10": -0.82}, {"member": "Ni", "rev-vdW-DF2": -0.01, "RPBE": -0.02, "BEEF-vdW": -0.02, "r²SCAN+rVV10": -0.03}, {"member": "Zn", "rev-vdW-DF2": -0.14, "RPBE": -0.15, "BEEF-vdW": -0.16, "r²SCAN+rVV10": -0.14}, {"member": "Ga", "rev-vdW-DF2": -0.34, "RPBE": -0.36, "BEEF-vdW": -0.37, "r²SCAN+rVV10": -0.36}, {"member": "Ge", "note": "At 1.0 Å the guest lies 2.0 Å off the site, beside or over the vacancy, rather than in it.", "RPBE": -0.74, "BEEF-vdW": -0.77, "r²SCAN+rVV10": -0.84}, {"member": "As", "note": "At 1.0 Å the guest lies 2.3 Å off the site, beside or over the vacancy, rather than in it.", "rev-vdW-DF2": -1.65, "RPBE": -1.74, "BEEF-vdW": -1.76, "r²SCAN+rVV10": -2.05}, {"member": "Nb", "note": "The state at 3.5 Å has a whole plane of the film shifted sideways by 0.3 Å, so its energy may depend on the slab's size.", "rev-vdW-DF2": -0.72, "BEEF-vdW": -0.6, "r²SCAN+rVV10": -0.84}, {"member": "Mo", "RPBE": -0.58, "r²SCAN+rVV10": -0.77}, {"member": "Ru", "rev-vdW-DF2": -0.14, "BEEF-vdW": -0.13, "r²SCAN+rVV10": -0.25}, {"member": "Rh", "rev-vdW-DF2": -0.11, "RPBE": -0.11, "BEEF-vdW": -0.11, "r²SCAN+rVV10": -0.18}, {"member": "Pd", "rev-vdW-DF2": -0.16, "RPBE": -0.16, "BEEF-vdW": -0.17}, {"member": "Ag", "RPBE": -0.37, "BEEF-vdW": -0.39, "r²SCAN+rVV10": -0.41}, {"member": "In", "note": "At 1.0 Å the guest lies 2.1 Å off the site, beside or over the vacancy, rather than in it.", "RPBE": -1.23, "r²SCAN+rVV10": -1.32}, {"member": "Hf", "note": "The state at 1.0 Å has a whole plane of the film shifted sideways by 0.3 Å, so its energy may depend on the slab's size. The state at 3.5 Å has one of the film's atoms 1.4 Å off its site, so its energy includes that rearrangement. The state at 3.5 Å isn't the lowest that was found. A structure with one of the film's atoms moved by over 1.5 Å lies 0.44 eV lower, in rev-vdW-DF2 on the structures' mesh, and such structures weren't sought for themselves.", "RPBE": -0.76, "BEEF-vdW": -0.72}, {"member": "Ta", "note": "The state at 3.5 Å has a whole plane of the film shifted sideways by 0.4 Å, so its energy may depend on the slab's size.", "rev-vdW-DF2": -0.74}, {"member": "W", "BEEF-vdW": -0.51, "r²SCAN+rVV10": -0.75}, {"member": "Ir", "rev-vdW-DF2": -0.15, "RPBE": -0.15, "BEEF-vdW": -0.15, "r²SCAN+rVV10": -0.24}, {"member": "Pt", "rev-vdW-DF2": -0.21, "r²SCAN+rVV10": -0.3}]}]}